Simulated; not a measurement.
{"formula": "ZnAl2Se2S2", "space_group": "Pm", "property": "effective masses", "method": {"name": "r²SCAN without spin–orbit coupling or phonons, as the bare bands' conductivity masses, averaged over each edge's carriers at 300 K", "program": "The DFT code and BoltzTraP2 26.3.1", "known_error": "In our tests against HSE06 with spin–orbit coupling, r²SCAN's mean masses were 8% off for the electrons of 12 semiconductors and 13% off for the holes of nine, which were mostly too light."}, "notes": ["A carrier's mass is the harmonic mean over directions.", "The distance to the next band is the least at one k-point, among the states within 0.1 eV of the edge.", "Values are capped at 50 mₑ. A heavier mass is only rough, and the interpolation's noise can make it far too light.", "Coordinates of k are in the reciprocal axes of the conventional cell.", "The remaining notes are on the crystal's structure and ground state.", "The gap in r²SCAN is typically 20 to 30% too narrow, by our tests."], "caution": "The crystal's structure or ground state is in some doubt; see the notes after the results.", "values": {"electron_mass_mₑ": 0.24, "electron_masses_by_direction_mₑ": {"at 22° from [101]": 0.28, "across that direction": 0.22}, "electron_density_of_states_mass_mₑ": 0.23, "effective_density_of_conduction_states_at_300_K_per_cm3": 2.8e+18, "conduction_bottom_at": "Γ", "distance_to_the_next_conduction_band_eV": 0.25, "hole_mass_mₑ": 1.4, "hole_masses_by_direction_mₑ": {"along b": 0.51, "along a": 4.3, "along c": "over 50"}, "hole_density_of_states_mass_mₑ": 4.0, "effective_density_of_valence_states_at_300_K_per_cm3": 2e+20, "valence_top_at": "near k = (0.02, 0, 0.25)", "distance_to_the_next_valence_band_eV": 0.68}, "structure": {"cell": {"a": 6.276, "b": 3.763, "c": 6.833, "beta": 90.42}, "sites": [["Zn", "1a", 0, 0, 0], ["Al", "1b", 0.0112, 0.5, 0.482], ["Al", "1b", 0.4484, 0.5, 0.8019], ["Se", "1a", 0.8435, 0, 0.323], ["Se", "1b", 0.8463, 0.5, 0.8101], ["S", "1a", 0.3686, 0, 0.982], ["S", "1b", 0.3583, 0.5, 0.4942]], "relaxed_in": "r²SCAN", "starting_structure": "a calculated one from the Materials Project"}, "ground_state": {"method": "r²SCAN", "program": "dft", "energy_above_hull_meV_per_atom": 60, "magnetic_order": "none"}, "notes_on_the_results": {"notes": ["The valence band comes within 0.02 eV of its top at Γ too.", "Holes, whose edge lies at a point near k = (0.02, 0, 0.25): 0.51 mₑ along b, 4.27 along a and 130 along c, with a harmonic mean of 1.37. Their band comes within 0.02 eV of that edge at Γ, where the gap counts as direct. Their density-of-states mass, with all bands and valleys, is 3.96 mₑ. At the edge's own wavevector, the next band lies 0.90 eV lower. Among the states within 0.1 eV of the edge, that vertical distance falls to about 0.68 eV.", "The remaining notes are on the crystal's structure and ground state.", "Another structure of this formula, one from the Materials Project in space group C2, lies 51 meV per atom below the crystal."]}, "run_times": {"this_property": ["r²SCAN single point with band energies, 2 runs (7 atoms, 60 k-points): 8 s (bands at 1 k-point) and 14 s (bands at 95 k-points) on 4 vCPUs (AMD EPYC).", "r²SCAN single point with band energies, 4 runs (7 atoms, 60 k-points): from 8 s (bands at 253 k-points) to 11 s (bands at 286 k-points) on 16 vCPUs (AMD EPYC), summing to 39 s.", "BoltzTraP2, band interpolation and Boltzmann transport (7 atoms, 3 bands, 602 irreducible k-points): 5 s on 4 vCPUs (AMD EPYC).", "Together these used 12 vCPU-minutes."]}}